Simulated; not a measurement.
{"formula": "TlAgTe", "space_group": "Pnma", "property": "electric field gradients and quadrupole couplings", "method": {"name": "r²SCAN+rVV10", "program": "dft", "known_error": "In our tests on 74 crystals, 83 quadrupole couplings of various elements lay typically 10% from the measured ones, and within 25% four times in five, though small ones can be far off."}, "notes": ["The gradients are for atoms at rest. Vzz is the tensor's principal value of largest size.", "Spin–orbit coupling is left out, which can move the gradients at and beside Tl and Te. In our tests it moved some heavy elements' by next to nothing, and Bi's in Bi₂Se₃ by over half.", "We haven't compared a gradient at Tl with measurement, so the known error doesn't cover it.", "The remaining notes are on the crystal's structure and ground state.", "r²SCAN+rVV10 puts Cu's and Ag's filled d levels too high, so such a compound's gap is typically 0.6 to 1.1 eV too narrow, and can close.", "With spin–orbit coupling a gap in r²SCAN+rVV10 is usually too narrow, so it needn't be nearer the real one than the gap without."], "structure": {"cell": {"a": 8.696, "b": 4.885, "c": 7.823}, "sites": [["Tl", "4c", 0.0144, 0.25, 0.1761], ["Ag", "4c", 0.335, 0.25, 0.916], ["Te", "4c", 0.1842, 0.25, 0.6013]], "relaxed_in": "r²SCAN+rVV10", "starting_structure": "a measured one from the Crystallography Open Database"}, "values": {"sites": {"Tl": {"Vzz_1e21_V_per_m2": 3.11, "asymmetry": 0.65}, "Ag": {"Vzz_1e21_V_per_m2": 4.92, "asymmetry": 0.22, "Vzz_axis": "at 89° to its shortest bond (to Te)"}, "Te": {"Vzz_1e21_V_per_m2": -7.96, "asymmetry": 0.08}}}, "ground_state": {"method": "r²SCAN+rVV10", "program": "dft", "energy_above_hull_meV_per_atom": 0, "magnetic_order": "none"}, "notes_on_the_results": {"notes": ["By Löwdin's projections, Ag's d orbitals hold 9.87 electrons, and dxy + dx²−y² − (dxz + dyz)/2 − dz² is −0.01, with z along the axis of Vzz. These counts move charge from anions to cations, so they compare only between sites with like neighbours, and to about 0.03 electron. A positive imbalance makes Vzz more positive, but uneven p orbitals, which aren't counted, often outweigh it."]}, "run_times": {"this_property": ["r²SCAN+rVV10 single point with electric field gradients (12 atoms, 128 k-points): 22 s on 4 vCPUs (AMD EPYC).", "r²SCAN+rVV10 single point (12 atoms, 128 k-points): 34 s on 4 vCPUs (AMD EPYC).", "Together these used 3.7 vCPU-minutes."]}}